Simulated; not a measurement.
{"formula": "AuF2", "space_group": "Cmce", "property": "band gap", "method": {"name": "HSE06, without phonons or spin–orbit coupling, but for the values that name the coupling", "program": "dft", "known_error": "We have no test on such magnets, and in our tests on 44 magnetic insulators of 3d metals HSE06 missed the measured gap by 0.7 eV on average."}, "notes": ["HSE06's band edges were sought on its k-mesh, at points where the ground state's bands lie at or near their edges, and where its own levels pointed to a narrower gap. So a place that symmetry doesn't fix is usually taken from those bands, and is only rough.", "That is with the moments along c, and is only an estimate, since a magnet's band edges may be other states in the two methods.", "Coordinates of k are in the reciprocal axes of the conventional cell.", "The remaining notes are on the crystal's structure and ground state.", "r²SCAN+rVV10 can choose the wrong magnetic order, or give one to a crystal that really has none."], "structure": {"cell": {"a": 5.908, "b": 5.921, "c": 5.088}, "sites": [["Au", "4a", 0, 0, 0], ["F", "8e", 0.25, 0.1308, 0.25]], "relaxed_in": "r²SCAN+rVV10", "starting_structure": "a calculated one from the Alexandria database"}, "values": {"band_gap_eV": 2.22, "gap_type": "indirect", "valence_top_at": "zone-boundary point k = (0, 0, 0.5)", "conduction_bottom_at": "near k = (0.5, 0, 0.5)", "least_direct_gap_eV": 2.49, "least_direct_gap_at": "zone-boundary point k = (0.5, 0.5, 0.5)", "band_gap_with_spin_orbit_eV": 2.1, "sizes_of_the_largest_moments_within_atomic_spheres_μB": {"Au": 0.56}}, "ground_state": {"method": "r²SCAN+rVV10", "program": "dft", "energy_above_hull_meV_per_atom": 71, "band_gap_eV": 0.71, "band_gap_with_spin_orbit_eV": 0.59, "magnetic_order": "antiferromagnetic"}, "notes_on_the_results": {"notes": ["The gap with spin–orbit coupling is HSE06's, less the 0.12 eV that the coupling takes from the gap in r²SCAN+rVV10 on this structure.", "The remaining notes are on the crystal's structure and ground state.", "The crystal's relaxation began in space group P2_1/c with 6 atoms in the primitive cell, and ended within 0.03 Å of the higher symmetry of space group Cmce."]}, "run_times": {"this_property": ["HSE06 single point with band energies (6 atoms, 72 k-points, bands at 4 k-points, spin-polarised): 17 s on 16 vCPUs (AMD EPYC)."]}}